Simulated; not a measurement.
{"formula": "Ag2CuAsO4", "space_group": "P1", "property": "lattice thermal conductivity", "of": {"temperature_K": 300}, "method": {"name": "the phonons' Boltzmann equation with three-phonon, four-phonon and isotope scattering, and wave-like tunnelling between branches, on forces from r²SCAN", "program": "The DFT code, phono3py 4.13 and FourPhonon 1.3, with our own scripts for the force constants", "known_error": "In our tests near 300 K, some in PBEsol, crystals that were too anharmonic for this method or had imaginary modes came out at 0.3 to 4 times the measured value."}, "notes": ["The crystal is taken as perfectly ordered, and any mixing of its elements on one kind of site, as in a solid solution, would usually lower the conductivity, and greatly if their masses differ widely.", "An element's sites are numbered in the order in which the structure lists them.", "Wavevectors q are in the reciprocal axes of the conventional cell.", "The remaining notes are on the crystal's structure and ground state.", "r²SCAN binds monovalent Cu in oxides too weakly against divalent Cu and the metal, by about 0.1 eV for each Cu atom in our test against measurement. So it makes Cu₂O unstable against CuO and Cu, though the real one is stable.", "r²SCAN puts Cu's and Ag's filled d levels too high, so such a compound's gap is typically 0.8 to 1.5 eV too narrow, and can close."], "caution": "Some of these results are doubtful; see the notes after them.", "values": {"conductivity_W_per_m_K": null}, "structure": {"cell": {"a": 4.998, "b": 5.058, "c": 5.294, "alpha": 63.7, "beta": 64.95, "gamma": 85.22}, "sites": [["Ag", "1a", 0, 0, 0], ["Ag", "1a", 0.1661, 0.7502, 0.5344], ["Cu", "1a", 0.3814, 0.6061, 0.9755], ["As", "1a", 0.7407, 0.3126, 0.4837], ["O", "1a", 0.0924, 0.2628, 0.2618], ["O", "1a", 0.5272, 0.9908, 0.6308], ["O", "1a", 0.6147, 0.5976, 0.2576], ["O", "1a", 0.753, 0.3794, 0.7667]], "relaxed_in": "r²SCAN", "starting_structure": "a calculated one from the Alexandria database"}, "ground_state": {"method": "r²SCAN", "program": "dft", "energy_above_hull_meV_per_atom": 71, "magnetic_order": "none"}, "notes_on_the_results": {"notes": ["The conductivity isn't settled, since at 300 K the calculated widths of its phonons are on average 9.4% of their frequencies, and we trust this perturbation theory only up to 8%. The fitted force constants give no imaginary phonon.", "The solution itself came to 0.89 W/(m K), as a mean over directions. That and the figures below may be far off, and count as no values. In our tests, crystals that were too anharmonic mostly came out at 0.4 to 0.9 times their measured conductivities, but CuI at 4 times. The force constants were fitted to the forces in 296 randomly displaced supercells, with Born charges found by perturbation theory with r²SCAN.", "By direction, the solution came to 0.92 W/(m K) along a, 0.84 along b and 0.65 along c, and its principal values are 0.62, 0.78 and 1.28. The lowest lies 22° from c.", "The heat capacity is 2.52 MJ/(m³ K). In displacements as large as classical thermal motion's, the cubic forces are 20% of the harmonic ones. The strongest bonds set that figure, which says little of a loosely held atom. Over all the modes, most of which carry little heat, the phonons' widths are on average 9.4% of their frequencies. Four-phonon collisions make 23% of the scattering of those that carry the heat.", "Half of the heat is carried by phonons below 34 cm⁻¹, and nine tenths below 135, in a spectrum that reaches 849 and whose widest gap runs from 499 to 728. Half is carried by free paths of over 6.1 nm, in modes that hold 0.83% of the heat capacity. Half is carried by phonons that are faster than 1.8 km/s, and half by those that live longer than 3.1 ps. These medians follow whichever modes still carry the heat, so more scattering can raise them. Those figures are of the mean over directions. In the worst one, half of the heat is carried by modes that hold 0.36% of the heat capacity, and the carriers' velocities have a median component that way of 1.1 km/s, and their lifetimes a median of 3.8 ps. In the best, those are 0.69%, 1.5 km/s and 2.6 ps.", "By frequency, in steps of 50 cm⁻¹ from zero, the shares of the heat are 71, 15, 6, 2, 1 and 1%, with 4% above 300. By branch, counted from the lowest at each wavevector, the first 6 carry 32, 22, 23, 2, 2 and 2%, and the other 18 together 15%.", "These are the 8 modes with the largest shares of the heat on this mesh of 1,331 wavevectors, each with its number of equivalent wavevectors, its frequency, speed and lifetime, and their joint share: branch 3 at q = (1/11, 0, 0), ×2, 31 cm⁻¹, 4.4 km/s, 12 ps, 4.1%; branch 3 at q = (0, 0, 1/11), ×2, 26 cm⁻¹, 3.8 km/s, 12 ps, 2.9%; branch 1 at q = (0, 1/11, 1/11), ×2, 6 cm⁻¹, 2.5 km/s, 22 ps, 2.4%; branch 1 at q = (1/11, 0, 1/11), ×2, 10 cm⁻¹, 2.0 km/s, 31 ps, 2.2%; branch 3 at q = (0, 1/11, 1/11), ×2, 28 cm⁻¹, 3.8 km/s, 8.0 ps, 2.0%; branch 3 at q = (1/11, 1/11, 1/11), ×2, 33 cm⁻¹, 4.0 km/s, 7.4 ps, 2.0%; branch 3 at q = (0, 1/11, 0), ×2, 28 cm⁻¹, 4.0 km/s, 6.3 ps, 1.7%; branch 3 at q = (1/11, 0, 1/11), ×2, 29 cm⁻¹, 3.7 km/s, 5.5 ps, 1.4%. The modes nearest Γ also stand for the longer waves that the mesh misses, so their shares, and those of the lowest frequencies, depend on the mesh. The four-phonon rates are sampled at random, so the lifetime and share of a mode that is scattered mostly that way can be far off.", "It would be 22% higher without four-phonon scattering, the same with one isotope of each element, and the same by relaxation times, which treat every collision as resisting the flow. Tunnelling between modes gives 33% of it, or 0.30 W/(m K), which is left out of the shares of the heat above. Our own correction for the longest sound waves, which phono3py's mesh samples poorly, gives 9% of the conductivity. In grains of 100 nm, whose walls scatter every phonon, it is 0.82 W/(m K), or 92% as much. That includes 0.30 W/(m K) of tunnelling, which was calculated again with the walls' scattering added to the modes' widths. Of the heat in those grains, tunnelling aside, half is carried below 36 cm⁻¹ and nine tenths below 146, and the lowest three branches carry 74%. With tunnelling, the conductivity within such a grain is 0.82 W/(m K) along a, 0.79 along b and 0.60 along c. Tunnelling isn't calculated again for the mean values without four-phonon scattering and with one isotope of each element, but is held at 0.30 W/(m K).", "By the fitted force constants, the lowest optical mode at Γ is 64 cm⁻¹, with 90% of its kinetic energy on Ag (51% on Ag2 and 39% on Ag1); and the lowest mode of the waves that double the cell, at q = (0, 1/2, 1/2), is 25 cm⁻¹, with 49% of its kinetic energy on Ag (39% on Ag1), 19% on Cu, 19% on O (10% on O2) and 13% on As. Under 40 cm⁻¹ the fit can be off by tens of cm⁻¹, and can hide a weak instability. A mode can be low because its atoms are heavy, so these shares needn't show which atom is held most loosely.", "At 300 K its phonons are strongly damped. Heat then also shifts their frequencies, which is left out, and can change the value by a third or more.", "A separate calculation of its harmonic spectrum, by frozen waves, found no imaginary mode at its own wavevectors."]}, "run_times": {"this_property": ["Drawing of randomly displaced supercells: 2 s on 4 vCPUs (Intel Xeon).", "r²SCAN single point, 230 runs: from 14 s (24 atoms, 45 k-points) to 5.1 min (40 atoms, 96 k-points) on 4 vCPUs, summing to 3.5 h.", "r²SCAN single point, 64 runs: from 5 s (24 atoms, 45 k-points) to 35 s (40 atoms, 50 k-points) on 16 vCPUs, summing to 19 min.", "r²SCAN single point, 6 runs (40 atoms, 50 k-points): 4 s each on one H100 GPU, summing to 22 s.", "r²SCAN DFPT permittivity and Born charges with their ground state (8 atoms, 216 k-points, further k-points of its own for the field's response): 5.1 min on 4 vCPUs (Intel Xeon 6975P-C).", "phono3py and FourPhonon, phonon Boltzmann transport with three-phonon scattering and randomly sampled four-phonon processes, after a fit of force constants to given forces (8 atoms, 1,331 three-phonon q-points): 12 min on 16 vCPUs (AMD EPYC).", "Together these used 22 vCPU-hours and 22 s of an H100."]}}